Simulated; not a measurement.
{"formula": "C11H8N2OPbS", "space_group": "P-1", "property": "spin–orbit splittings at the band edges", "method": {"name": "r²SCAN with spin–orbit coupling", "program": "dft", "known_error": "In our tests on 11 semiconductors with no atom heavier than tellurium, r²SCAN's split-off energies were typically 5% under the measured ones (in Carrier and Wei, arXiv:cond-mat/0403409), while its gaps are usually too narrow, and its spin splittings have had only one test against measurement (Sakano et al., arXiv:1205.3005)."}, "notes": ["The bands, and so the gap, were made self-consistent with spin–orbit coupling, with no atom moved.", "The crystal has an inversion, which with time reversal keeps every level twofold, so no band's spins are split.", "Coordinates of k are in the reciprocal axes of the conventional cell.", "The remaining notes are on the crystal's structure and ground state.", "In a crystal of molecules, the gap in r²SCAN+rVV10 was typically 35 to 45% narrower than by G₀W₀ in our tests."], "values": {"r²SCAN_gap_without_the_coupling_eV": 2.43, "r²SCAN_gap_with_the_coupling_eV": 2.41, "valence_top_at": "zone-boundary point k = (0.5, 0.5, 0.5)", "conduction_bottom_at": "zone-boundary point k = (0, 0, 0.5)", "valence_spin_splitting_meV": 0, "valence_spin_splitting_coefficient_α_eV_Å": 0, "conduction_spin_splitting_meV": 0, "conduction_spin_splitting_coefficient_α_eV_Å": 0}, "structure": {"cell": {"a": 7.789, "b": 8.309, "c": 8.972, "alpha": 79.71, "beta": 70.4, "gamma": 84.37}, "sites": [["N", "2i", 0.0837, 0.4898, 0.1978], ["N", "2i", 0.2378, 0.8447, 0.117], ["H", "2i", 0.0581, 0.8419, 0.7805], ["H", "2i", 0.0737, 0.2517, 0.6332], ["H", "2i", 0.0913, 0.8074, 0.4391], ["H", "2i", 0.1006, 0.0602, 0.5661], ["H", "2i", 0.1181, 0.2857, 0.9457], ["H", "2i", 0.3073, 0.1984, 0.3459], ["H", "2i", 0.3718, 0.2542, 0.6838], ["H", "2i", 0.3761, 0.9177, 0.4673], ["Pb", "2i", 0.3647, 0.572, 0.2098], ["C", "2i", 0.0012, 0.147, 0.6294], ["C", "2i", 0.0553, 0.0919, 0.1445], ["C", "2i", 0.0689, 0.5412, 0.7272], ["C", "2i", 0.1017, 0.9313, 0.2051], ["C", "2i", 0.1523, 0.1617, -0.0074], ["C", "2i", 0.2973, 0.0714, 0.8966], ["C", "2i", 0.3349, 0.9098, 0.9658], ["C", "2i", 0.404, 0.1326, 0.7384], ["C", "2i", 0.4188, 0.1243, 0.2782], ["C", "2i", 0.457, 0.9649, 0.3456], ["C", "2i", 0.4789, 0.8095, 0.876], ["O", "2i", 0.4899, 0.3411, 0.0581], ["S", "2i", 0.2792, 0.5846, 0.6287]], "relaxed_in": "r²SCAN+rVV10", "starting_structure": "a measured one from the Crystallography Open Database"}, "ground_state": {"method": "r²SCAN+rVV10", "program": "dft", "energy_above_hull_meV_per_atom": 209, "magnetic_order": "none"}, "notes_on_the_results": {"notes": ["Without the coupling, neither edge is a threefold level that lies clear of the other bands, so no split-off energy is given."]}, "run_times": {"this_property": ["r²SCAN single point, 2 runs (48 atoms): 17 s (3×3×3 k-mesh) and 40 s (80 k-points) on 16 vCPUs (Intel Xeon).", "r²SCAN single point with band energies, 3 runs (48 atoms, 3×3×3 k-mesh): from 24 s (bands at 30 k-points) to 44 s (bands at 107 k-points) on 16 vCPUs (Intel Xeon), summing to 94 s.", "r²SCAN+SOC single point with band energies (48 atoms, 3×3×3 k-mesh, with a search for the band edges over many further k-points): 34 s on 16 vCPUs (Intel Xeon).", "Together these used 49 vCPU-minutes."]}}